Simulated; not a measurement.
{"formula": "Ca2RhIr3", "space_group": "R-3m", "property": "band gap", "method": {"name": "HSE06, without phonons or spin–orbit coupling", "program": "dft", "known_error": "In our tests HSE06 closed several narrow gaps, of up to 0.3 eV, and an optical one of 0.75 eV. A zero can also be false where the real crystal has a lower symmetry."}, "caution": "The crystal's structure or ground state is in some doubt; see the notes after the results.", "values": {"band_gap_eV": 0.0}, "structure": {"cell": {"a": 5.279, "c": 13.226}, "sites": [["Ca", "6c", 0, 0, 0.3759], ["Rh", "3a", 0, 0, 0], ["Ir", "9d", 0.5, 0, 0.5]], "relaxed_in": "r²SCAN", "starting_structure": "a calculated one from the Alexandria database"}, "ground_state": {"method": "r²SCAN", "program": "dft", "energy_above_hull_meV_per_atom": 8, "band_gap_eV": 0.0, "band_gap_with_spin_orbit_eV": 0.0, "magnetic_order": "antiferromagnetic", "kind_of_order_is_decided_in_this_method": false}, "notes_on_the_results": {"notes": ["The remaining notes are on the crystal's structure and ground state.", "The magnetic order is undecided, since the lowest states are too close to rank with confidence. DFT often gives a metal weak moments that the real one lacks, so this one's may not be real.", "Spin–orbit coupling takes the ground state's density of states at the Fermi level from 0.72 to 0.88 per eV per atom. So large a change may come from a sharp peak, and is then unreliable.", "The moments vanish in a run with spin–orbit coupling, so the magnetic order that is given may exist only without it."]}, "run_times": {"this_property": ["HSE06 single point with band energies (12 atoms, 75 k-points, bands at 9 k-points, spin-polarised): 82 s on 16 vCPUs (AMD EPYC)."]}}